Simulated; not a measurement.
{"formula": "WO3", "space_group": "P2_1/c", "property": "a dopant's or impurity's charge states, levels and formation energy", "of": {"defect": "Pd on W's site"}, "series": ["Guests on W's site in WO3 (P2_1/c)", "Pd on W's site in different crystals"], "results": {"r²SCAN": {"method": {"name": "r²SCAN supercell at one k-point, searched from several starting structures in PBEsol, corrected for its size, and set against HSE06's band edges, with the energies of the states that are stable or nearly so from a larger supercell of 160 atoms", "program": "VASP 6.6.1 for the supercells and the alignment of the band edges, and our DFT code for the host's permittivities, gap in HSE06 and competing phases, with our own scripts for the search, the relaxations and the size correction", "known_error": "As it's run here, against 33 measured levels of 4d and 5d metals on a site (21 in Si or Ge), this method was 0.18 eV off on average, or 14% of the gap (35% at worst), and mostly too high, where guessing mid-gap is 26% off. Any that it didn't find in the gap (5) count as at its edge. That passed our mark. The tests of the method as it's run here weren't blind: the calculation, and our rules for which values count, were refined after results on those cases had been seen, though nothing was fitted to them. Formation energies were checked only for 8 interstitial 3d metals in Si, and were 0.43 eV (16%) from measured ones on average, and mostly too low.", "formation_energies": "They are VASP's, all raised by 0.33 eV, which is our DFT code's difference from it on single points at a charge of −2, each with its own elements. That is because VASP's PAW files here are lighter. At a charge of +1 the shifted energy still lies about 0.16 eV above our DFT code's. The codes' difference can change with the guest's valence and bonds, so at another charge most of that shift may not apply."}, "values": {"host_band_gap_in_HSE06_eV": 3.1, "stable_charges": [2, 1, -1, -2, -3], "further_charges_may_be_stable": true, "transition_levels": [{"charges": "+2/+1", "above_valence_band_eV": 0.95, "below_conduction_band_eV": 2.15}, {"charges": "+1/-1", "above_valence_band_eV": 1.19, "below_conduction_band_eV": 1.92}, {"charges": "-1/-2", "above_valence_band_eV": 1.5, "below_conduction_band_eV": 1.61}, {"charges": "-2/-3", "above_valence_band_eV": 2.34, "below_conduction_band_eV": 0.76}], "formation_energy_with_fermi_level_at_valence_band_top_eV": {"+2": 2.98, "+1": 3.93, "0": 5.14, "-1": 6.3, "-2": 7.8, "-3": 10.14}, "formation_energy_with_fermi_level_in_mid_gap_eV": 4.7, "growth_for_these_energies": {"favours_the_defect": "most", "chemical_potentials_from_elements_at_0_K_eV": {"Pd": -0.08, "W": -5.96}, "in_equilibrium_with": ["O₂ gas at 1000 K and 1 bar", "solid PdO from the Materials Project"]}, "unpaired_electrons": {"+2": 2, "+1": 1, "-1": 1, "-2": 0, "-3": 1}, "capture_of_a_carrier": {"charge_before": -1, "captures": "electron", "zero_phonon_line_eV": 1.61, "relaxation_energy_eV": 1.14, "mean_phonon_energy_meV": 46, "huang_rhys_factor": 24.7, "classical_barrier_to_nonradiative_capture_eV": 0.05, "emission_peak_if_radiative_eV": null, "emission_width_at_300_K_eV": null}}, "bader_charges": {"method": "Bader's partition of r²SCAN's density in our DFT code, on VASP's structures and spins, in units of e. They are usually much smaller than formal charges.", "by_the_cell's_charge": {"+2": {"guest": 1.62, "atom_that_it_replaces": 3.18, "nearest_neighbours": [{"element": "O", "count": 6, "mean_charge": -0.6, "in_the_perfect_crystal": -1.06}]}, "+1": {"guest": 1.63, "atom_that_it_replaces": 3.18, "nearest_neighbours": [{"element": "O", "count": 6, "mean_charge": -0.67, "in_the_perfect_crystal": -1.06}]}, "−1": {"guest": 1.76, "atom_that_it_replaces": 3.18, "nearest_neighbours": [{"element": "O", "count": 6, "mean_charge": -0.88, "in_the_perfect_crystal": -1.06}]}, "−2": {"guest": 1.74, "atom_that_it_replaces": 3.18, "nearest_neighbours": [{"element": "O", "count": 6, "mean_charge": -0.95, "in_the_perfect_crystal": -1.06}]}, "−3": {"guest": 1.54, "atom_that_it_replaces": 3.18, "nearest_neighbours": [{"element": "O", "count": 6, "mean_charge": -0.97, "in_the_perfect_crystal": -1.06}]}}}, "second_code": {"method": "Our DFT code repeated the stable states in r²SCAN as single points on VASP's structures and spins, with its own PAW files and its own energies of the elements. It then searched each for a lower electronic state, with the spin free and the atoms held. The structures, the band edges, any change in a larger supercell and any hydrogen-like estimate are taken from the first calculation, so those aren't checked.", "levels_above_valence_band": {"(+2/+1)": {"VASP_eV": 0.95, "dft_eV": 0.94, "difference_as_percent_of_the_gap": -0.4}, "(+1/−1)": {"VASP_eV": 1.19, "dft_eV": 1.26, "difference_as_percent_of_the_gap": 2.5}, "(−1/−2)": {"VASP_eV": 1.5, "dft_eV": 1.5, "difference_as_percent_of_the_gap": 0.2}, "(−2/−3)": {"VASP_eV": 2.34, "dft_eV": 2.42, "difference_as_percent_of_the_gap": 2.4}}, "formation_energy_from_the_elements_in_mid_gap": {"VASP_eV": 10.24, "dft_eV": 10.57, "difference_as_percent": 3.2}, "search_by_charge": {"+2": "It found no state more than 0.05 eV lower.", "+1": "It found no state more than 0.05 eV lower.", "−1": "It found no state more than 0.05 eV lower.", "−2": "It found no state more than 0.05 eV lower.", "−3": "It found no state more than 0.05 eV lower."}}, "g0w0": {"method": "Our DFT code ran G₀W₀ from r²SCAN, without spin–orbit coupling, on the host's own cell, with a k-mesh of 3×3×2, and on the defect's closed shells, with the supercell's 64 sites and one k-point. A closed shell's quasiparticle gives the level with the atoms held, and our own code corrects that for the cell's size, taking its charge as a point. VASP's energy of the relaxation that follows is added where an electron leaves, and subtracted where one arrives. A level that takes several electrons at once is the mean of its steps. These levels weren't converged in the cell's size or checked against measurements, and a d or f level can depend strongly on the functional from which G₀W₀ starts.", "host's_gap_eV": 3.21, "levels": {"(+1/−1)": {"r²SCAN's_level_as_percent_of_HSE06's_gap": 38, "as_percent_of_its_gap": 33, "steps": [{"from_charge": 0, "to_charge": 1, "G₀W₀'s_level_with_the_atoms_held_eV": 0.26, "r²SCAN's_relaxation_energy_eV": 0.88, "change_in_a_larger_supercell_eV": -0.17}, {"from_charge": 0, "to_charge": -1, "G₀W₀'s_level_with_the_atoms_held_eV": 3.17, "r²SCAN's_relaxation_energy_eV": 2.0, "change_in_a_larger_supercell_eV": -0.01}]}, "(−1/−2)": {"r²SCAN's_level_as_percent_of_HSE06's_gap": 48, "G₀W₀'s_level_above_its_valence_band_eV": 1.25, "as_percent_of_its_gap": 39, "steps": [{"from_charge": -2, "to_charge": -1, "G₀W₀'s_level_with_the_atoms_held_eV": 0.35, "r²SCAN's_relaxation_energy_eV": 0.74, "change_in_a_larger_supercell_eV": 0.15}]}, "(−2/−3)": {"r²SCAN's_level_as_percent_of_HSE06's_gap": 75, "G₀W₀'s_level_above_its_valence_band_eV": 2.45, "as_percent_of_its_gap": 76, "steps": [{"from_charge": -2, "to_charge": -3, "G₀W₀'s_level_with_the_atoms_held_eV": 3.42, "change_in_a_larger_supercell_eV": -0.09}]}}}}, "HSE06": {"method": {"name": "HSE06 supercell at one k-point, with the atoms relaxed from where r²SCAN left them after a search in PBEsol, and also from where the other hybrid did, and corrected for its size, with r²SCAN's changes of energy in a larger supercell of 160 atoms", "program": "Our DFT code, after the semilocal runs in VASP 6.6.1, with our own scripts for the search, the relaxations and the size correction", "known_error": "As it's run here, against 33 measured levels of 4d and 5d metals on a site (21 in Si or Ge), this method was 0.12 eV off on average, or 10% of the gap (32% at worst), and mostly too high, where guessing mid-gap is 26% off. Any that it didn't find in the gap (6) count as at its edge. That passed our mark. The tests of the method as it's run here weren't blind: the calculation, and our rules for which values count, were refined after results on those cases had been seen, though nothing was fitted to them."}, "values": {"host_band_gap_eV": 3.17, "stable_charges": [2, 1, 0, -1, -2, -3], "transition_levels": [{"charges": "+2/+1", "above_valence_band_eV": 0.79, "below_conduction_band_eV": 2.37}, {"charges": "+1/0", "above_valence_band_eV": 1.27, "below_conduction_band_eV": 1.89}, {"charges": "0/-1", "above_valence_band_eV": 1.45, "below_conduction_band_eV": 1.72}, {"charges": "-1/-2", "above_valence_band_eV": 1.49, "below_conduction_band_eV": 1.68}, {"charges": "-2/-3", "above_valence_band_eV": 2.18, "below_conduction_band_eV": 0.98}], "capture_of_a_carrier": {"charge_before": -1, "captures": "electron", "zero_phonon_line_eV": 1.68, "relaxation_energy_eV": 1.35, "mean_phonon_energy_meV": 48, "huang_rhys_factor": 27.8, "classical_barrier_to_nonradiative_capture_eV": 0.02, "emission_peak_if_radiative_eV": null, "emission_width_at_300_K_eV": null}, "further_charges_may_be_stable": true}}, "DD-RSH-CAM": {"method": {"name": "DD-RSH-CAM supercell at one k-point, with the atoms relaxed from where r²SCAN left them after a search in PBEsol, and also from where the other hybrid did, and from its own state with a further hole, and corrected for its size, with r²SCAN's changes of energy in a larger supercell of 160 atoms", "program": "Our DFT code, after the semilocal runs in VASP 6.6.1, with our own scripts for the search, the relaxations and the size correction", "known_error": "As it's run here, against 31 measured levels of 4d and 5d metals on a site (21 in Si or Ge), this method was 0.17 eV off on average, or 13% of the gap (32% at worst), and mostly too high, where guessing mid-gap is 25% off. Any that it didn't find in the gap (6) count as at its edge. That passed our mark. It gave no value for 2 more. The tests of the method as it's run here weren't blind: the calculation, and our rules for which values count, were refined after results on those cases had been seen, though nothing was fitted to them."}, "values": {"host_band_gap_eV": 3.86, "stable_charges": [2, 1, -1, -3], "further_charges_may_be_stable": true, "transition_levels": [{"charges": "+2/+1", "above_valence_band_eV": 1.6, "below_conduction_band_eV": 2.26}, {"charges": "+1/-1", "above_valence_band_eV": 1.85, "below_conduction_band_eV": 2.01}, {"charges": "-1/-3", "above_valence_band_eV": 2.39, "below_conduction_band_eV": 1.47}]}}}, "formation_energy_from_the_elements_in_mid_gap": {"about": "The guest comes from its element at 0 K, and any atom that it replaces returns to its own, so no compound limits their chemical potentials. The Fermi level is in the middle of HSE06's gap, and each method has its own lowest charge there. The elements have r²SCAN's structures and magnetic orders in each method, but for weak moments and moves worth under 0.05 eV, and any change that r²SCAN found in a larger supercell is added in each, unless the notes on HSE06 say otherwise. Unless it's noted otherwise, the r²SCAN and rev-vdW-DF2 values are VASP's, shifted by our DFT code's difference from it on single points in r²SCAN. The HSE06 value comes from the same code and supercells as its levels, with no dispersion forces. The rev-vdW-DF2 value comes from single points in VASP on r²SCAN's structures and spins, at each charge within 0.5 eV of the lowest in r²SCAN. HSE06's and rev-vdW-DF2's formation energies haven't been checked against measurements. HSE06's value rests on elemental Pd and W, and a hybrid is poorly suited to a metal with partly filled d bands. The shift of VASP's values is 0.33 eV upwards.", "r²SCAN": {"program": "VASP, shifted towards our DFT code", "charge": -2, "energy_eV": 10.57}, "HSE06": {"program": "our DFT code", "charge": -2, "energy_eV": 10.46, "by_charge_with_fermi_level_at_valence_band_top_eV": {"+2": 8.62, "+1": 9.41, "0": 10.68, "−1": 12.13, "−2": 13.62, "−3": 15.8}}, "rev-vdW-DF2": {"program": "VASP, shifted towards our DFT code", "charge": -2, "energy_eV": 10.16}, "agreement": {"on_the_sign": "they agree", "spread_eV": 0.41, "spread_as_percent_of_the_mean_size": 4}}, "explaining_quantities": {"about": "These are for the first supercell, and the charges that came out stable, except those whose energy is only an estimate. Each functional relaxes from the last one's structure, and stops once it's predicted to gain under 8 meV more (16 in r²SCAN, after its first step), so distances may be a few hundredths of an Å off its own minimum, or still the last one's. One k-point can split bonds that should be equal, by as much as 6% for a soft centre in a narrow gap, and so a splitting of that size doesn't show a real distortion. A guest's move off its site may be false too. Orbitals are Kohn–Sham ones at the supercell's one k-point, which misses the band edges, and count from that functional's own valence-band top with no correction for the cell's charge, so they aren't transition levels. The nearest atoms needn't all be bonded.", "host_band_edges_on_r²SCAN's_structure_with_the_mean_potentials_aligned": {"r²SCAN": {"valence_band_top_eV": 0.0, "conduction_band_bottom_eV": 2.1}, "HSE06": {"valence_band_top_eV": -0.67, "conduction_band_bottom_eV": 2.43}}, "host_static_permittivity_in_r²SCAN_principal_values": [10.3, 37.6, 60.6], "r²SCAN": {"moments_and_shares": "within VASP's atomic spheres", "nearest_atoms_of_the_replaced_atom_Å": {"O": [1.76, 1.81, 1.82, 1.99, 2.02, 2.18]}, "by_charge": {"+2": {"nearest_atoms_Å": {"O": [1.92, 1.93, 1.95, 1.96, 1.98, 2.11]}, "guest_off_its_site_Å": 0.43, "largest_move_of_a_host_atom_Å": 1.32, "the_cell's_moment_μB": 2, "moment_on_the_guest_μB": 0.03, "highest_filled_orbital": {"eV": 0.11, "percent_on_the_guest": 0}, "lowest_empty_orbital": {"eV": 0.87, "percent_on_the_guest": 15}}, "+1": {"nearest_atoms_Å": {"O": [1.89, 1.93, 1.94, 1.96, 2.01, 2.04]}, "guest_off_its_site_Å": 0.45, "largest_move_of_a_host_atom_Å": 1.13, "the_cell's_moment_μB": 1, "moment_on_the_guest_μB": -0.03, "highest_filled_orbital": {"eV": -0.05, "percent_on_the_guest": 2}, "lowest_empty_orbital": {"eV": 0.94, "percent_on_the_guest": 3}}, "-1": {"nearest_atoms_Å": {"O": [1.91, 1.95, 1.95, 1.96, 1.96, 1.97]}, "guest_off_its_site_Å": 0.24, "largest_move_of_a_host_atom_Å": 0.13, "the_cell's_moment_μB": 1, "moment_on_the_guest_μB": 0.07, "highest_filled_orbital": {"eV": 0.11, "percent_on_the_guest": 3}, "lowest_empty_orbital": {"eV": 1.25, "percent_on_the_guest": 12}}, "-2": {"nearest_atoms_Å": {"O": [1.93, 1.94, 1.94, 1.95, 1.96, 2.03]}, "largest_move_of_a_host_atom_Å": 0.22, "the_cell's_moment_μB": 0, "highest_filled_orbital": {"eV": 0.06, "percent_on_the_guest": 15}, "lowest_empty_orbital": {"eV": 2.09, "percent_on_the_guest": 41}}, "-3": {"nearest_atoms_Å": {"O": [1.95, 1.96, 1.96, 1.96, 2.15, 2.22]}, "guest_off_its_site_Å": 0.21, "largest_move_of_a_host_atom_Å": 0.23, "the_cell's_moment_μB": 1, "moment_on_the_guest_μB": 0.62, "highest_filled_orbital": {"eV": 1.16, "percent_on_the_guest": 46}, "lowest_empty_orbital": {"eV": 2.23, "percent_on_the_guest": 34}}}}, "HSE06": {"moments_and_shares": "Hirshfeld's and Voronoi's, in our DFT code", "nearest_atoms_of_the_replaced_atom_Å": {"O": [1.74, 1.8, 1.81, 1.98, 2.01, 2.18]}, "by_charge": {"+2": {"nearest_atoms_Å": {"O": [1.89, 1.91, 1.92, 1.93, 1.96, 2.07]}, "guest_off_its_site_Å": 0.44, "largest_move_of_a_host_atom_Å": 1.3, "the_cell's_moment_μB": 2, "moment_on_the_guest_μB": 0.01, "highest_filled_orbital": {"eV": 0.13, "percent_on_the_guest": 0}, "lowest_empty_orbital": {"eV": 2.22, "percent_on_the_guest": 10}}, "+1": {"nearest_atoms_Å": {"O": [1.88, 1.92, 1.92, 1.95, 1.97, 2.0]}, "guest_off_its_site_Å": 0.44, "largest_move_of_a_host_atom_Å": 1.12, "the_cell's_moment_μB": 1, "moment_on_the_guest_μB": -0.03, "highest_filled_orbital": {"eV": -0.03, "percent_on_the_guest": 0}, "lowest_empty_orbital": {"eV": 2.46, "percent_on_the_guest": 2}}, "0": {"nearest_atoms_Å": {"O": [1.92, 1.93, 1.94, 1.94, 1.96, 1.98]}, "guest_off_its_site_Å": 0.37, "largest_move_of_a_host_atom_Å": 0.98, "the_cell's_moment_μB": 0, "highest_filled_orbital": {"eV": 0.25, "percent_on_the_guest": 6}, "lowest_empty_orbital": {"eV": 3.34, "percent_on_the_guest": 36}}, "-1": {"nearest_atoms_Å": {"O": [1.89, 1.93, 1.93, 1.94, 1.94, 1.95]}, "guest_off_its_site_Å": 0.27, "largest_move_of_a_host_atom_Å": 0.15, "the_cell's_moment_μB": 1, "moment_on_the_guest_μB": 0.06, "highest_filled_orbital": {"eV": 0.12, "percent_on_the_guest": 1}, "lowest_empty_orbital": {"eV": 2.65, "percent_on_the_guest": 6}}, "-2": {"nearest_atoms_Å": {"O": [1.92, 1.92, 1.93, 1.94, 1.94, 2.02]}, "largest_move_of_a_host_atom_Å": 0.23, "the_cell's_moment_μB": 0, "highest_filled_orbital": {"eV": 0.02, "percent_on_the_guest": 1}, "lowest_empty_orbital": {"eV": 3.32, "percent_on_the_guest": 18}}, "-3": {"nearest_atoms_Å": {"O": [1.94, 1.95, 1.95, 1.95, 2.14, 2.22]}, "guest_off_its_site_Å": 0.21, "largest_move_of_a_host_atom_Å": 0.25, "the_cell's_moment_μB": 1, "moment_on_the_guest_μB": 0.65, "highest_filled_orbital": {"eV": 0.94, "percent_on_the_guest": 39}, "lowest_empty_orbital": {"eV": 3.33, "percent_on_the_guest": 1}}}}, "DD-RSH-CAM": {"moments_and_shares": "Hirshfeld's and Voronoi's, in our DFT code", "nearest_atoms_of_the_replaced_atom_Å": {"O": [1.73, 1.79, 1.8, 1.97, 1.99]}, "by_charge": {"+2": {"nearest_atoms_Å": {"O": [1.9, 1.91, 1.91, 1.93, 2.09, 2.36]}, "guest_off_its_site_Å": 0.54, "largest_move_of_a_host_atom_Å": 1.53, "the_cell's_moment_μB": 2, "moment_on_the_guest_μB": -0.54, "highest_filled_orbital": {"eV": 0.08, "percent_on_the_guest": 0}, "lowest_empty_orbital": {"eV": 3.38, "percent_on_the_guest": 28}}, "+1": {"nearest_atoms_Å": {"O": [1.86, 1.9, 1.91, 1.93, 1.95, 2.0]}, "guest_off_its_site_Å": 0.44, "largest_move_of_a_host_atom_Å": 1.17, "the_cell's_moment_μB": 1, "moment_on_the_guest_μB": -0.12, "highest_filled_orbital": {"eV": -0.06, "percent_on_the_guest": 0}, "lowest_empty_orbital": {"eV": 3.74, "percent_on_the_guest": 46}}, "-1": {"nearest_atoms_Å": {"O": [1.89, 1.91, 1.91, 1.92, 1.93, 1.94]}, "guest_off_its_site_Å": 0.29, "largest_move_of_a_host_atom_Å": 0.13, "the_cell's_moment_μB": 1, "moment_on_the_guest_μB": 0.01, "highest_filled_orbital": {"eV": 0.1, "percent_on_the_guest": 0}, "lowest_empty_orbital": {"eV": 4.09, "percent_on_the_guest": 0}}, "-3": {"nearest_atoms_Å": {"O": [1.93, 1.94, 1.94, 1.94, 2.14, 2.22]}, "guest_off_its_site_Å": 0.2, "largest_move_of_a_host_atom_Å": 0.27, "the_cell's_moment_μB": 1, "moment_on_the_guest_μB": 0.72, "highest_filled_orbital": {"eV": 0.43, "percent_on_the_guest": 33}, "lowest_empty_orbital": {"eV": 4.08, "percent_on_the_guest": 0}}}}}, "structure": {"host": {"relaxed_in": "r²SCAN", "relaxed_by": "our DFT code", "cell": {"a": 5.285, "b": 5.195, "c": 7.74, "beta": 91.36}, "sites": [["W", "4e", 0.2458, 0.2352, 0.2141], ["O", "4e", 0.0393, 0.5369, 0.2825], ["O", "4e", 0.2482, 0.1853, 0.494], ["O", "4e", 0.469, 0.5314, 0.7175]], "starting_structure": "a calculated one from the Materials Project"}, "defect_in_r²SCAN": {"supercell_vectors_Å": [[0.0, -10.39, 0.0], [10.571, 0.0, 0.012], [5.093, -5.195, 7.743]], "the_16_nearest_atoms_from_the_guest_by_charge_Å": {"+2": [["O", 1.56, 1.0, 0.47], ["O", 1.04, -1.53, -0.52], ["O", -1.12, 1.56, 0.36], ["O", -0.21, -0.6, 1.85], ["O", -0.46, 0.25, -1.91], ["O", -1.46, -0.42, -1.46], ["W", -0.21, 0.02, 3.54], ["W", 2.52, 2.51, 0.17], ["W", -2.66, 2.5, 0.19], ["O", -1.18, -3.56, -0.06], ["O", 0.98, 1.36, 3.4], ["O", 2.42, 2.16, -1.98], ["W", 2.68, -2.73, 0.18], ["O", 1.06, 3.71, -0.25], ["O", 2.57, -2.28, 1.86], ["O", -2.58, 2.19, -1.97]], "+1": [["O", -1.07, 1.46, 0.55], ["O", 0.11, -0.61, 1.83], ["O", -1.56, -1.11, -0.32], ["O", 1.55, 1.17, 0.21], ["O", 0.43, -0.09, -1.96], ["O", 0.95, -1.14, -1.41], ["W", -2.5, 2.49, 0.13], ["W", 0.2, -0.12, 3.56], ["O", -2.19, 2.14, -1.99], ["W", -2.64, -2.53, 0.1], ["W", 2.65, 2.61, 0.13], ["O", 3.66, -1.12, -0.28], ["O", -3.7, 1.02, -0.07], ["O", -1.49, 0.98, 3.45], ["O", 1.16, 1.4, 3.43], ["O", -1.11, -3.73, 0.07]], "-1": [["O", 0.01, 0.41, -1.86], ["O", 1.13, -1.57, -0.22], ["O", -1.59, -1.11, -0.19], ["O", -1.15, 1.56, 0.29], ["O", 1.58, 1.12, 0.3], ["O", -0.05, -0.33, 1.94], ["W", -2.57, -2.59, 0.3], ["W", 2.54, -2.63, 0.3], ["W", -0.1, 0.08, 3.67], ["W", -2.67, 2.54, 0.32], ["W", 2.69, 2.55, 0.33], ["O", 1.13, 3.69, -0.19], ["O", -1.11, -3.72, 0.31], ["O", 3.75, -1.09, -0.19], ["O", -2.65, 2.31, -1.85], ["O", -1.0, -1.51, -3.53]], "-2": [["O", 1.13, -1.55, -0.19], ["O", 0.04, 0.32, -1.91], ["O", -1.57, -1.12, -0.18], ["O", 1.55, 1.14, 0.32], ["O", -1.17, 1.54, 0.3], ["O", -0.06, -0.3, 2.01], ["W", 2.53, -2.6, 0.36], ["W", -2.57, -2.56, 0.34], ["W", -2.66, 2.55, 0.38], ["W", 2.66, 2.55, 0.39], ["W", -0.12, 0.07, 3.73], ["W", 0.06, 0.13, -3.82], ["O", 1.13, 3.72, -0.15], ["O", -1.12, -3.71, 0.37], ["O", 3.76, -1.08, -0.14], ["O", -1.03, -1.53, -3.5]], "-3": [["O", 1.56, 1.12, 0.35], ["O", 1.15, -1.57, -0.22], ["O", -1.17, 1.54, 0.36], ["O", -1.58, -1.14, -0.21], ["O", 0.02, 0.38, -2.11], ["O", -0.05, -0.46, 2.17], ["W", -2.55, -2.57, 0.33], ["W", 2.53, -2.6, 0.34], ["W", -2.66, 2.54, 0.35], ["W", 2.67, 2.53, 0.36], ["W", -0.13, 0.08, 3.83], ["O", 1.12, 3.69, -0.17], ["O", -2.58, 2.22, -1.83], ["W", 0.05, 0.17, -3.89], ["O", -1.1, -3.73, 0.34], ["O", 3.75, -1.09, -0.15]]}}}, "notes": {"on all the methods": ["Charges from +2 to −4 were calculated, in a supercell of 64 atoms whose images lie 10.4 Å apart. There, at one mean-value k-point, away from Γ, VASP relaxed 141 defect structures with PBEsol, and then, with r²SCAN, the best at each charge that the defect held. A relaxation stops, often at its first step in the second functional, once it is predicted to gain under 4 meV more in the first or 8 meV in the second (16 after its first step), and that gain is counted. One that runs out of steps may have up to 50 meV left. The size correction (after Kumagai and Oba) uses a static permittivity of 10 to 61 by axis. Of the structures in PBEsol, 56 began from random distortions, at charges of +2, +1, 0, −1, −2 and −3, and nine of these came to no usable end. Where PBEsol left other forms near the best there, the lowest few were relaxed in r²SCAN too. Last, two in PBEsol began from the best structure of a nearby charge. That stage found no clearly lower state that is counted. Afterwards the best structure was relaxed again in r²SCAN with another net moment: 2 μB at +2. Such starting structures were picked by the spins that a hybrid or a second code had found in a first pass, by close d orbitals, or by the next charge's new spin. That gave a lower state, in the first supercell by 0.73 eV at +2 (from 0 to 2 μB).", "Only the nearest neighbours are listed, so longer bonds may be left out.", "Every value leaves out spin–orbit coupling, which in r²SCAN narrows the host's gap by 0.05 eV (2%).", "The host was relaxed with its symmetry kept. On a coarser k-mesh that both codes took, VASP's gap with the supercell's PAW files differs from our DFT code's in HSE06 by −0.182 eV (−5.9%), and in DD-RSH-CAM by −0.275 eV (−7.0%). The conduction-band bottom is set by our DFT code's gap, so depths below it from VASP's cells would change by as much against VASP's own.", "DD-RSH-CAM's share of exact exchange comes from the electronic permittivity in r²SCAN, and wasn't made self-consistent. Fitted to the screening in the random-phase approximation on r²SCAN's bands, its inverse range is 1.33 Å⁻¹.", "The search can still miss a lower structure. In 91 settled defects of a random sample, twelve further random starting structures at each charge that they held lowered the least energy at some Fermi level by over 0.1 eV in 11, in r²SCAN's first supercell. The median of those falls was 0.4 eV (17% of the gap), and the largest 1.9 eV. Counting unstable charges too, 27 of 424 states fell by over 0.1 eV. This record's values include no such further random structures.", "To scale any error here, 0.1 eV is 3.2% of this crystal's gap in HSE06. The tests and other runs of ours that the methods' notes cite mostly used earlier builds of the programs."], "on r²SCAN": ["Aligned by the mean electrostatic potential, HSE06's valence-band top lies 0.67 eV below r²SCAN's, and its conduction-band bottom 0.33 eV above r²SCAN's, whose gap is 2.10 eV with the supercell's settings. Unless it is said below, a deep level stays put while those edges move, so its depth changes by that edge's shift.", "With r²SCAN, VASP also relaxed the states that are stable or nearly so in a larger supercell, of 160 atoms whose images lie 13.9 Å apart, and corrected them likewise. That changed their energies by +0.06 eV at +2, +0.14 eV at +1, −0.02 eV at 0, −0.03 eV at −1, +0.12 eV at −2 and +0.03 eV at −3. The results include those changes, while the structures and the relaxation that follows a capture are the first cell's. Any other charge takes the change of the nearest one that was repeated. Counting from the valence-band top, the first cell alone gave (+2/+1) at 0.87 eV; (+1/−1) at 1.27 eV; (−1/−2) at 1.35 eV; (−2/−3) at 2.43 eV. A still larger cell might move (−1/−2) and the formation energy by up to as much again, either way.", "The level (+1/−1) takes more than one electron at once, but there the charge 0 lies 0.02 eV higher, so near that a negative U isn't shown.", "At a charge of −3, with one unpaired electron and 61% of the atoms' spin on one Pd, it has 6 O at 1.95 to 2.22 Å, where W had 6 O at 1.75 to 2.18 Å. At a charge of −2, it has 6 O at 1.93 to 2.03 Å, where W had 6 O at 1.75 to 2.18 Å. At a charge of −1, with one unpaired electron and 79% of the atoms' spin on one O, it has 6 O at 1.91 to 1.97 Å, where W had 5 O at 1.75 to 2.00 Å. At a charge of +1, with one unpaired electron and 88% of the atoms' spin on two O, it has 6 O at 1.89 to 2.04 Å, where W had 5 O at 1.75 to 2.00 Å, and lies 0.4 Å off the site, and one O atom has moved 1.1 Å off its site, and two O have formed a bond of 1.30 Å. At a charge of +2, with two unpaired electrons and 84% of the atoms' spin on three O, it has 6 O at 1.92 to 2.11 Å, where W had 5 O at 1.75 to 2.00 Å, and lies 0.4 Å off the site, and one O atom has moved 1.3 Å off its site, and two O have formed a bond of 1.29 Å.", "At a charge of 0 it or the atoms near it can rearrange, but the best such structure that was found misses being stable by 0.02 eV where it comes nearest: it has 6 O at 1.95 to 2.00 Å, where W had 6 O at 1.75 to 2.18 Å, and lies 0.4 Å off the site, and one O atom has moved 1.0 Å off its site, and two O have formed a bond of 1.42 Å.", "At a charge of −1 the defect can capture an electron from the conduction-band bottom, which frees 1.61 eV. The atoms then move, by 3.4 amu^½ Å in mass-weighted distance, and give 1.14 eV to phonons, so the emission peaks at 0.46 eV. Of that relaxation, 0.40 eV is the correction for the cell's size, mostly for the ions' polarisation beyond it. The motion and its forces are only those within the cell. By the forces that set off that motion, the phonons' mean energy is 46 meV, and so the Huang–Rhys factor is 25. That makes the band 0.54 eV wide at half its height in the cold, and 0.64 eV at 300 K. The two states' parabolas cross 0.05 eV up, which is the classical barrier to capture without light. Any error in HSE06's gap passes into these energies. Stiff modes rule the phonons' mean energy, so the Huang–Rhys factor is a lower bound. This isn't the light of a transition within Pd's own d or f shells, which wasn't calculated. By these energies so much of what the capture frees goes to phonons that it would hardly give light, so its peak and width are only for information. In our tests of an earlier version of this method in GaN, emission peaks were 0.15 to 0.9 eV too low, or 4 to 26% of its gap.", "Where Pd has a partly filled d or f shell, its levels are less sure, since r²SCAN misplaces such a shell.", "O₂ is taken as no richer than at 1000 K and 1 bar, and all else is at 0 K.", "In such a compound of W, HSE06's gap may be too wide as well as too narrow, and the levels' depths err with it. The edges' error also passes into the formation energies of charged states, and of those with a shallow or localised carrier.", "The chemical potentials rest on energies at 0 K in r²SCAN, by our DFT code, of the elements, the host and any competing phases, each relaxed within its symmetry and searched for lower magnetic states in small cells. Those phases were picked from lists of known and predicted crystals by earlier calculations and learned potentials' estimates, so one may have been missed. Unmeasured cells that seem to be only the host with a little of the guest weren't counted."], "on HSE06": ["Our DFT code then relaxed the perfect cell and eight of the defect's structures in HSE06, on the same lattice. The perfect cell's atoms moved by up to 0.07 Å, which gained 0.30 eV, and the defect's structures were given the same moves beforehand. The valence-band top and the gap of 3.17 eV are HSE06's by our DFT code for the crystal's own cell, whose atoms were relaxed likewise, but on a k-mesh and with its symmetry kept. That widened the gap by 0.06 eV.", "At each structure's end our DFT code searched for a lower electronic state, with the net spin free. The atoms were held in that search, so it can miss a state that is lower only once they have moved. For the states that count it found none more than 0.03 eV lower.", "At a charge of +2 the defect was also relaxed from the structure and spin that it first had in DD-RSH-CAM, which gave no clearly lower state that it holds tightly.", "With r²SCAN, VASP also relaxed the states that are stable or nearly so in a larger supercell, of 160 atoms whose images lie 13.9 Å apart, and corrected them likewise. That changed their energies by +0.06 eV at +2, +0.14 eV at +1, −0.02 eV at 0, −0.03 eV at −1, +0.12 eV at −2 and +0.03 eV at −3. HSE06 wasn't run in that cell, and its energies at those charges are given the same changes. A still larger cell might move a level by up to as much again, either way. Any other charge takes the change of the nearest one that was repeated.", "As the Fermi level rises through the gap, the defect's charge goes from +2 to +1, then 0, then −1, then −2, then −3. (+2/+1) lies 0.79 eV above the valence-band top and 2.37 eV below the conduction-band bottom. (+1/0) lies 1.27 eV above the valence-band top and 1.89 eV below the conduction-band bottom. (0/−1) lies 1.45 eV above the valence-band top and 1.72 eV below the conduction-band bottom. (−1/−2) lies 1.49 eV above the valence-band top and 1.68 eV below the conduction-band bottom. (−2/−3) lies 2.18 eV above the valence-band top and 0.98 eV below the conduction-band bottom.", "Counting from the valence-band top, the study from r²SCAN's energies, in HSE06's gap of 3.10 eV on r²SCAN's structure, has (+2/+1) at 0.95 eV; (+1/−1) at 1.19 eV; (−1/−2) at 1.50 eV; (−2/−3) at 2.34 eV.", "At a charge of −3, with one unpaired electron and 65% of the atoms' spin on one Pd, it has 6 O at 1.94 to 2.22 Å, where W had 6 O at 1.74 to 2.18 Å. At a charge of −2, it has 6 O at 1.92 to 2.02 Å, where W had 6 O at 1.74 to 2.18 Å. At a charge of −1, with one unpaired electron and 86% of the atoms' spin on one O, it has 6 O at 1.89 to 1.95 Å, where W had 5 O at 1.74 to 1.99 Å, and lies 0.3 Å off the site. At a charge of 0, it has 6 O at 1.92 to 1.98 Å, where W had 6 O at 1.74 to 2.18 Å, and lies 0.4 Å off the site, and one O atom has moved 1.0 Å off its site, and two O have formed a bond of 1.37 Å. At a charge of +1, with one unpaired electron and 91% of the atoms' spin on two O, it has 6 O at 1.88 to 2.00 Å, where W had 5 O at 1.74 to 1.99 Å, and lies 0.4 Å off the site, and one O atom has moved 1.1 Å off its site, and two O have formed a bond of 1.25 Å.", "The defect's own relaxation in HSE06 gained 0.07 eV at +2, 0.08 eV at +1, 0.05 eV at 0, 0.04 eV at −1, 0.05 eV at −2 and 0.03 eV at −3.", "At a charge of −1 the defect can capture an electron from the conduction-band bottom, which frees 1.68 eV. The atoms then move, by 3.8 amu^½ Å in mass-weighted distance, and give 1.35 eV to phonons, so the emission peaks at 0.33 eV. Of that relaxation, 0.42 eV is the correction for the cell's size, mostly for the ions' polarisation beyond it. The motion and its forces are only those within the cell. By the forces that set off that motion, the phonons' mean energy is 48 meV, and so the Huang–Rhys factor is 28. That makes the band 0.60 eV wide at half its height in the cold, and 0.70 eV at 300 K. The two states' parabolas cross 0.02 eV up, which is the classical barrier to capture without light. Any error in HSE06's gap passes into these energies. Stiff modes rule the phonons' mean energy, so the Huang–Rhys factor is a lower bound. This isn't the light of a transition within Pd's own d or f shells, which wasn't calculated. By these energies so much of what the capture frees goes to phonons that it would hardly give light, so its peak and width are only for information. This hybrid's light, as it's calculated here, wasn't checked against measurement.", "Where Pd has a partly filled d or f shell, its levels are less sure, since its starting structures and spins come from semilocal functionals, and a hybrid too can misplace such a shell.", "The charges 0 and −1 are stable by 0.09 eV at most, which is within this method's error, so they may not all be stable. In such a compound of W, HSE06's gap may be too wide as well as too narrow, and the levels' depths err with it.", "The search didn't go past a charge of +2, at which two O are bonded to each other. Such a state can often take a further hole, so a higher charge may be stable.", "The search can miss holes that are trapped on separate anions, and the hybrid was given a further start for them only where its notes say so, on one choice of atoms. So a state with several holes may lie lower than any here, by some tenths of an eV or more, which would move or add levels on the valence band's side."], "on DD-RSH-CAM": ["Our DFT code then relaxed the perfect cell and nine of the defect's structures in DD-RSH-CAM, on the same lattice. The perfect cell's atoms moved by up to 0.16 Å, which gained 1.24 eV, and the defect's structures were given the same moves beforehand. The valence-band top and the gap of 3.86 eV are DD-RSH-CAM's by our DFT code for the crystal's own cell, whose atoms were relaxed likewise, but on a k-mesh and with its symmetry kept. That narrowed the gap by 0.04 eV. DD-RSH-CAM's share of exact exchange falls from 100% at short range to 19% at long range, which is the inverse of the crystal's electronic permittivity, and is half way between at 0.4 Å. Where a band edge is made of d levels whose shell isn't full, DD-RSH-CAM's gap can be far too wide: by 1 to 3 eV in the monoxides from MnO to NiO (Liu et al., 2020, J. Phys.: Condens. Matter 32, 015502). In our tests it is 0.7 eV too wide in TiO₂, whose shell is empty, and in LiCoO₂, whose cobalt has no moment, it is 6.5 eV where HSE06 gives 4.2.", "At each structure's end our DFT code searched for a lower electronic state, with the net spin free. The atoms were held in that search, so it can miss a state that is lower only once they have moved. For the states that count it found none more than 0.03 eV lower.", "At a charge of +2 the defect was also relaxed from the structure and spin that it first had in HSE06, which gave no clearly lower state that it holds tightly. At a charge of 0 the defect was also relaxed from this hybrid's state at a charge of −1, with a further hole put on another O nearby, which gave no clearly lower state with that hole trapped.", "With r²SCAN, VASP also relaxed the states that are stable or nearly so in a larger supercell, of 160 atoms whose images lie 13.9 Å apart, and corrected them likewise. That changed their energies by +0.06 eV at +2, +0.14 eV at +1, −0.02 eV at 0, −0.03 eV at −1, +0.12 eV at −2 and +0.03 eV at −3. DD-RSH-CAM wasn't run in that cell, and its energies at those charges are given the same changes. A still larger cell might move a level by up to as much again, either way. Any other charge takes the change of the nearest one that was repeated.", "As the Fermi level rises through the gap, the defect's charge goes from +2 to +1, then −1, then −3. (+2/+1) lies 1.60 eV above the valence-band top and 2.26 eV below the conduction-band bottom. (+1/−1) lies 1.85 eV above the valence-band top and 2.01 eV below the conduction-band bottom. It takes more than one electron at once, but there the charge 0 lies 0.05 eV higher, so near that a negative U isn't shown. (−1/−3) lies 2.39 eV above the valence-band top and 1.47 eV below the conduction-band bottom. It takes more than one electron at once, but there the charge −2 lies 0.01 eV higher, so near that a negative U isn't shown.", "Counting from the valence-band top, the study from r²SCAN's energies, in HSE06's gap of 3.1 eV, has (+2/+1) at 0.95 eV; (+1/−1) at 1.19 eV; (−1/−2) at 1.50 eV; (−2/−3) at 2.34 eV. That puts (+2/+1) 2.15 eV, (+1/−1) 1.92 eV, (−1/−2) 1.61 eV and (−2/−3) 0.76 eV below HSE06's conduction-band bottom.", "At a charge of −3, with one unpaired electron and 70% of the atoms' spin on one Pd, it has 6 O at 1.93 to 2.22 Å, where W had 6 O at 1.72 to 2.18 Å. At a charge of −1, with one unpaired electron and 91% of the atoms' spin on one O, it has 6 O at 1.89 to 1.94 Å, where W had 5 O at 1.72 to 1.98 Å, and lies 0.3 Å off the site. At a charge of +1, with one unpaired electron and 83% of the atoms' spin on two O, it has 6 O at 1.86 to 2.00 Å, where W had 5 O at 1.72 to 1.98 Å, and lies 0.4 Å off the site, and one O atom has moved 1.2 Å off its site, and two O have formed a bond of 1.23 Å. At a charge of +2, with two unpaired electrons and 88% of the atoms' spin on three O and one Pd, it has 5 O at 1.90 to 2.09 Å, where W had 5 O at 1.72 to 1.98 Å (of which 1 O is now 2.36 Å away), and lies 0.5 Å off the site, and one O atom has moved 1.5 Å off its site, and two O have formed a bond of 1.19 Å.", "At a charge of 0 it can rearrange, but the best such structure that was found misses being stable by 0.05 eV where it comes nearest: it has 6 O at 1.90 to 1.98 Å, where W had 5 O at 1.72 to 1.98 Å, and lies 0.4 Å off the site, and 2 O atoms have moved 0.7 to 1.0 Å off their sites, and two O have formed a bond of 1.33 Å.", "The defect's own relaxation in DD-RSH-CAM gained 0.38 eV at +2, 0.35 eV at +1, 0.21 eV at 0, 0.08 eV at −1, 0.09 eV at −2 and 0.09 eV at −3.", "The following capture's numbers are only for information, and aren't settled, since one of its two states isn't counted as stable. At a charge of +1 the defect can capture an electron from the conduction-band bottom, which frees 1.96 eV. Of that relaxation, 0.35 eV is the correction for the cell's size, mostly for the ions' polarisation beyond it. The motion and its forces are only those within the cell. By the forces that set off that motion, the phonons' mean energy is 114 meV, and so the Huang–Rhys factor is 9.4. That makes the band 0.82 eV wide at half its height in the cold, and 0.83 eV at 300 K. The two states' parabolas cross 0.18 eV up, which is the classical barrier to capture without light. Any error in DD-RSH-CAM's gap passes into these energies. This capture is at the level (+1/0), 1.90 eV above the valence-band top and 1.96 eV below the conduction-band bottom. That isn't among the levels above, since the state at a charge of 0 misses being stable by 0.05 eV where it comes nearest. In that state, it has 6 O at 1.90 to 1.98 Å, where W had 5 O at 1.72 to 1.98 Å, and lies 0.4 Å off the site, and 2 O atoms have moved 0.7 to 1.0 Å off their sites, and two O have formed a bond of 1.33 Å.", "Where Pd has a partly filled d or f shell, its levels are less sure, since its starting structures and spins come from semilocal functionals, and a hybrid too can misplace such a shell.", "The search can miss holes that are trapped on separate anions, and the hybrid was given a further start for them only where its notes say so, on one choice of atoms. So a state with several holes may lie lower than any here, by some tenths of an eV or more, which would move or add levels on the valence band's side.", "A further hole began with its spin parallel to the others. "]}, "run_times": ["HSE06 single point, with a search for lower states, in our DFT code, 2 runs (64 atoms): 112 to 390 s each on 8 vCPUs (AMD EPYC).", "HSE06 relaxation, with a search for lower states, in our DFT code, 9 runs (64 atoms): 168 to 2,691 s each on 8 vCPUs (AMD EPYC, Intel Xeon).", "HSE06 band edges of the host in our DFT code (16 atoms): 20 s on 16 vCPUs (AMD EPYC).", "HSE06 relaxation of the host's own cell in our DFT code (16 atoms): 77 s on 8 vCPUs (AMD EPYC).", "HSE06 band edges of the host in our DFT code (16 atoms): 58 s on 8 vCPUs (Intel Xeon).", "DD-RSH-CAM single point, with a search for lower states, in our DFT code, 2 runs (64 atoms): 188 to 540 s each on 8 vCPUs (AMD EPYC).", "DD-RSH-CAM relaxation, with a search for lower states, in our DFT code, 11 runs (64 atoms): 377 to 7,645 s each on 8 vCPUs (AMD EPYC, Intel Xeon).", "DD-RSH-CAM band edges of the host in our DFT code (16 atoms): 30 s on 16 vCPUs (AMD EPYC).", "DD-RSH-CAM relaxation of the host's own cell in our DFT code (16 atoms): 395 s on 8 vCPUs (Intel Xeon).", "DD-RSH-CAM band edges of the host in our DFT code (16 atoms): 154 s on 8 vCPUs (Intel Xeon).", "HSE06 single point of a reference in our DFT code, 2 runs (1 atoms): 19 to 21 s each on 8 vCPUs (AMD EPYC).", "r²SCAN single point, with a search for lower states, in our DFT code, 6 runs (64 atoms): 34 to 181 s each on 8 vCPUs (AMD EPYC, Intel Xeon).", "r²SCAN single point of a reference in our DFT code, 2 runs (1 atoms): 3 to 4 s each on 8 vCPUs (AMD EPYC).", "G₀W₀ of the host in our DFT code (16 atoms): 9 s on 16 vCPUs (AMD EPYC).", "G₀W₀ of a doped supercell in our DFT code, 2 runs (64 atoms): 51 to 52 s each on 16 vCPUs (Intel Xeon)."]}